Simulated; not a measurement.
{"formula": "SrIrGa", "space_group": "C2/m", "property": "orbital make-up of the electronic states", "method": {"name": "r²SCAN, with Löwdin's projections of the states", "program": "our DFT code", "known_error": "In our tests on 61 crystals, our DFT code and VASP agreed within 0.05 eV on a centre and 1 point on a share nine times in ten, but another choice of orbitals often changes a share by 10 to 60% of itself, and typically moves a centre by 0.1 eV, or by 0.3 for an early metal's d and 0.7 for a metal's p."}, "notes": ["Our DFT code projects the states on free atoms' orbitals, made orthogonal by Löwdin's method, and our own script averages over energy, so counts and shares are approximate.", "A shell's centre is the mean energy of the middle 80% of its filled states, over all its element's atoms, and its marks are the means around their 10% and 90% points. Its count includes its share of the bonds, so a formally empty shell has one too.", "Energies are from the Fermi level, and states are counted down to −12 eV, or −17 for Ga 4s and Ga 4p. A shell may have gaps between its marks, so its centre is a mean and needn't be a level. Weight in a distant band can pull a mark far out, and the centre too.", "Densities of states are of both spins, and are converged to about 5%, except beside narrow peaks and in dips. Those at the Fermi level are averaged over about 0.1 eV, so beside a steep edge they take in its tail.", "The rest of the states lies in shells that aren't named, such as most elements' outer s, or in no orbital, as between the atoms. Most metals' empty p shells aren't projected on, so their neighbours' counts and shares take in part of that weight.", "The empty d shell of Sr is projected on for the shares, and not for the counts.", "The d shell of Sr is wide enough to take in part of the neighbours' states, so its weight at the Fermi level can be too high.", "These states are calculated without spin–orbit coupling, which would split Ir 5d."], "structure": {"cell": {"a": 11.33, "b": 4.208, "c": 7.477, "beta": 129.79}, "sites": [["Sr", "4i", 0.0683, 0, 0.334], ["Ir", "4i", 0.3623, 0, 0.9156], ["Ga", "4i", 0.2872, 0, 0.1777]], "relaxed_in": "r²SCAN", "starting_structure": "a calculated one from the Alexandria database"}, "values": {"filled_shells": {"Ir 5d": {"electrons_per_atom": 8.3, "centre_eV": -2.74, "lower_mark_eV": -4.4, "upper_mark_eV": -1.2}, "Ga 4s": {"electrons_per_atom": 1.4, "centre_eV": -6.5, "lower_mark_eV": -8.7, "upper_mark_eV": -2.2}, "Ga 4p": {"electrons_per_atom": 2.3, "centre_eV": -2.88, "lower_mark_eV": -6.0, "upper_mark_eV": -0.5}}, "states_at_the_fermi_level_per_eV_per_atom": 0.68, "mean_states_per_eV_per_atom_in_ranges_from_the_fermi_level": {"−1.5 to 0 eV": 0.49, "−0.3 to 0 eV": 0.52, "0 to 0.3 eV": 0.65, "0 to 1.5 eV": 0.62}, "shares_at_the_fermi_level_percent": {"Ir 5d": 41, "Ga 4p": 24, "Sr 4d": 21, "Ga 4s": 3, "the rest": 11}, "states_at_the_fermi_level_per_eV_per_atom_of_its_element": {"Sr 4d": 0.43, "Ir 5d": 0.85, "Ga 4s": 0.07, "Ga 4p": 0.48}}, "ground_state": {"method": "r²SCAN", "program": "our DFT code", "energy_above_hull_meV_per_atom": 46, "magnetic_order": "none"}, "notes_on_the_results": {"notes": ["Within 1.5 eV of the Fermi level the density of states, per eV and atom and averaged over about 0.1 eV, is highest (0.94) at the lower end of that range. Within 1.5 eV of the Fermi level it is lowest (0.25) at −0.90 eV.", "The remaining notes are on the crystal's structure and ground state.", "The crystal lies 46 meV per atom above another structure of this formula, one from OQMD in space group P4/nmm."]}, "run_times": {"this_property": ["Our DFT code, r²SCAN single point with density of states, 2 runs (6 atoms, 10×10×10 k-mesh, 18×18×18 k-mesh for the density of states): 49 to 59 s each on 16 vCPUs (AMD EPYC).", "Of these, the runs added for the analysis of the shells (methods run: r²SCAN) used 16 vCPU-minutes.", "Of these, the runs added for the analysis of the Fermi level (methods run: r²SCAN) used 13 vCPU-minutes.", "A calculation may also rest on runs that weren't added for it."]}}